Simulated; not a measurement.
{"material": "amorphous Ca₇₀Ti₂₀La₁₀", "nominal_atomic_percent": {"Ca": 70.0, "La": 10.0, "Ti": 20.0}, "how_its_cells_were_made": "The learned potential PET-MAD-S 1.6 cooled 6 melts of about 100 atoms (starting temperature 1600 to 1800 K) at 18 to 60 K/ps, with its pressure corrected to DFT's, to 45% of their starting temperature, and then to 300 K in a few ps. VASP, in r²SCAN at one k-point, without spin, then relaxed each glass's atoms and volume at 0 K. So fast a quench leaves more disorder than a real glass has, and the composition may really crystallise or unmix.", "caution": "Some of these results are doubtful; see the notes after them.", "cell": "Number 4 of 6. One cell's values scatter about the glass's.", "atoms_in_the_cell": {"Ca": 70, "La": 10, "Ti": 20}, "structure": {"method": "A learned potential's quench, relaxed in r²SCAN by VASP.", "cubic_cell_side_angstrom": 15.539, "positions_angstrom": {"Ca": [[4.86, 11.49, 0.81], [11.63, 1.66, 7.93], [1.42, 10.77, 2.72], [5.67, 0.42, 1.84], [8.58, 10.88, 14.71], [7.87, 3.12, 6.17], [14.01, 7.0, 6.86], [11.86, 13.1, 13.47], [5.85, 1.15, 11.54], [8.67, 2.4, 2.52], [6.29, 4.91, 11.98], [3.6, 15.49, 8.27], [7.86, 0.32, 8.57], [6.71, 14.2, 14.2], [7.97, 6.25, 8.56], [11.67, 7.21, 10.46], [1.67, 11.58, 14.3], [2.03, 5.43, 6.86], [1.0, 2.57, 8.58], [13.73, 4.35, 9.87], [14.48, 6.44, 13.05], [4.14, 2.87, 14.5], [5.1, 12.05, 8.17], [2.29, 4.77, 11.58], [3.38, 7.76, 2.69], [4.44, 7.53, 9.66], [8.06, 2.52, 14.54], [6.02, 14.68, 5.35], [5.52, 10.32, 12.4], [9.11, 5.79, 3.85], [7.58, 9.67, 9.17], [6.96, 8.5, 2.05], [2.2, 8.32, 12.91], [5.49, 6.52, 5.64], [9.73, 14.59, 0.89], [2.21, 10.73, 10.06], [15.2, 7.41, 3.49], [11.1, 9.45, 7.53], [1.56, 12.65, 6.56], [14.21, 10.9, 8.8], [3.95, 13.51, 11.56], [9.54, 3.59, 10.54], [8.32, 12.19, 3.01], [5.01, 10.84, 4.65], [8.67, 5.98, 0.09], [14.72, 15.04, 8.02], [1.73, 5.71, 0.12], [10.99, 5.35, 6.9], [0.38, 7.51, 9.73], [8.73, 12.45, 6.94], [0.96, 0.83, 5.12], [5.17, 7.16, 14.65], [4.19, 2.49, 5.04], [4.95, 3.6, 8.7], [15.15, 3.17, 14.38], [11.42, 4.64, 13.68], [11.36, 13.76, 9.57], [15.44, 13.43, 11.33], [3.08, 14.67, 14.95], [13.32, 1.17, 11.53], [10.47, 10.59, 11.22], [14.19, 10.05, 12.38], [1.65, 1.59, 1.51], [8.42, 9.1, 5.27], [1.82, 1.09, 11.89], [5.43, 4.59, 2.09], [2.2, 9.02, 6.47], [14.25, 10.28, 5.22], [9.67, 0.24, 12.22], [1.2, 4.42, 3.4]], "La": [[15.04, 8.77, 0.32], [10.0, 0.06, 5.12], [12.19, 1.45, 15.42], [15.04, 15.01, 14.59], [12.36, 13.02, 6.2], [7.69, 12.95, 10.82], [2.72, 13.94, 3.24], [14.13, 3.37, 5.71], [8.43, 7.69, 12.2], [11.41, 8.5, 14.69]], "Ti": [[10.14, 9.31, 2.1], [11.73, 1.19, 2.78], [11.35, 6.86, 1.93], [13.7, 5.55, 1.03], [11.64, 11.39, 0.99], [14.35, 0.24, 2.48], [11.42, 3.18, 4.36], [11.38, 11.08, 3.7], [13.75, 3.03, 2.49], [14.86, 13.71, 4.17], [14.18, 11.8, 15.33], [11.47, 8.23, 4.33], [11.48, 4.02, 1.67], [0.24, 13.49, 1.44], [13.91, 11.71, 2.46], [12.75, 5.43, 3.63], [13.18, 0.29, 4.95], [12.15, 14.0, 3.34], [13.06, 13.82, 0.91], [12.72, 9.23, 2.26]]}}, "density": {"method": "The volume that VASP's r²SCAN gave after the learned potential's quench.", "known_error": "Against 31 measured amorphous metals it was 3% high on average, and its root-mean-square error in a change was 9%.", "g_per_cm3": 2.28}, "resistivity": {"method": "Calculated by the Kubo–Greenwood formula, in r²SCAN without spin, by our plane-wave PAW DFT code, at 500 eV on a shifted 3×3×3 mesh. The formula's delta function is broadened to a half-width of 0.1 eV at 1/e of its height. The conductivity is averaged over the axes. The structure is VASP's relaxed one, with no thermal motion, so the temperature enters only by the Fermi function. Spin–orbit coupling, localisation beyond the cell, and a real sample's impurities, voids and surfaces are left out.", "known_error": "It narrowly missed our bar on 93 measured amorphous metals with under 40% of Mn, Fe and Co. It was about 10% low on average, and the root-mean-square error of the logarithm was 26% (32% among films), against 53% for one constant. By a split made afterwards, the 71 that are based on transition metals give 21% against 28%, with 83% of clearly different pairs in the right order, where our bar is 85%. All ten that measure over 300 µΩ cm came out at 0.4 to 0.7 of that. Only one of the 93 held nitrogen, and none was a boride or phosphide of an early transition metal.", "at_300_k_microohm_cm": 141.0, "at_other_broadenings_microohm_cm": {"0.05 eV": 148.0, "0.2 eV": 143.0, "0.4 eV": 165.0}, "notes_on_the_results": {"cautions": ["Among the checked alloys that were calculated at 100 to 200 µΩ cm, one constant did as well as this method (22%), so a small difference from another such alloy may not be real."]}}, "density_of_states": {"method": "Our sums over the same levels, in r²SCAN without spin, by our plane-wave PAW DFT code, each broadened by exp(−x²/s²) with s = 0.15 eV, and counting both spins.", "known_error": "It wasn't checked against measurements. A measured Sommerfeld coefficient is larger than the bare one, by the electrons' coupling to vibrations and spins.", "at_the_fermi_level_per_ev_and_atom": 1.2}, "notes_on_the_results": {"caution": ["Some or all of this alloy's cells have partly unmixed, into domains about as wide as a cell. So the values can depend on the cell's size, and needn't be a uniform glass's."]}, "run_times": ["r²SCAN ground state and Kubo–Greenwood sums in our DFT code (100 atoms): 366 s on 60 vCPUs (Intel Xeon)."]}